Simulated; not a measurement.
{"formula": "Sr2NiAgAs2", "space_group": "P-6m2", "property": "Bader charges", "method": {"name": "r²SCAN, with Bader's analysis of the density", "program": "our DFT code", "known_error": "In our tests on over 100 crystals, our DFT code's and VASP's mean charges of an element differed by 0.01 e in the median, and by about 0.3 e at most, in perchlorates, where our DFT code's match a calculation with all the electrons."}, "notes": ["Sites are numbered by element in the order of the structure's list, and are given only where an element's atoms differ by 0.05 e or more.", "A Bader charge is not an oxidation state: in a salt it's usually smaller, and in an alloy it also counts how the atoms share the space.", "Our own script averages the atoms' charges, and gives any maximum of the density on a bond between two like atoms of a non-metal or metalloid to those atoms.", "Electrons between the atoms, as in an electride, count as an atom's unless the density has a maximum there."], "caution": "The crystal's structure or ground state is in some doubt; see the notes after the results.", "values": {"mean_charges_e": {"Sr": 1.43, "Ni": -0.29, "Ag": -0.3, "As": -1.13}, "charges_of_unlike_sites_e": {"As1": -1.02, "As2": -1.24}, "mean_basin_volumes_Å3": {"Sr": 19.2, "Ni": 19.7, "Ag": 23.3, "As": 29.5}}, "structure": {"cell": {"a": 4.303, "c": 8.752}, "sites": [["Sr", "2g", 0, 0, 0.2401], ["Ni", "1c", "1/3", "2/3", 0], ["Ag", "1f", "2/3", "1/3", 0.5], ["As", "1d", "1/3", "2/3", 0.5], ["As", "1e", "2/3", "1/3", 0]], "relaxed_in": "r²SCAN", "starting_structure": "a calculated one from the Open Quantum Materials Database"}, "ground_state": {"method": "r²SCAN", "program": "our DFT code", "energy_above_hull_meV_per_atom": 68, "magnetic_order": "ferromagnetic", "kind_of_order_is_decided_in_this_method": false}, "notes_on_the_results": {"notes": ["The remaining notes are on the crystal's structure and ground state.", "The magnetic order is undecided, since the lowest states are too close to rank with confidence. DFT often gives a metal weak moments that the real one lacks, so this one's may not be real."]}, "run_times": {"this_property": ["Our DFT code, r²SCAN single point with Bader charges (6 atoms, 864 k-points, spin-polarised): 1.9 min on 4 vCPUs (AMD EPYC)."]}}